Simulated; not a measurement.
{"formula": "KCl", "space_group": "Fm-3m", "property": "the elastic constants, and the bulk, shear and Young's moduli", "method": {"name": "small strains, starting from the crystal as relaxed in PBEsol", "program": "our DFT code", "run_in": "PBEsol", "as_run": ["Our DFT code strained the relaxed crystal, in PBEsol."], "in_general": "The cell is strained slightly along each independent direction, its atoms are relaxed, and the elastic constants are read from the stresses, in the ground state's own method and magnetic order. The moduli are Hill's means for a dense polycrystal at 0 K. They say how a perfect crystal gives at first, and nothing of when it yields or breaks. Our DFT code, VASP or ABINIT gives the forces and stresses, and our own scripts fit the constants to them. Outside our DFT code they also relax the atoms, and they correct VASP's stress for its cutoff."}, "notes": ["Our DFT code strained the relaxed crystal, in PBEsol."], "values": {"bulk_modulus_in_GPa": 19, "shear_modulus_in_GPa": 10, "Young's_modulus_in_GPa": 25}, "structure": {"cell": {"a": 6.243}, "sites": [["K", "4a", 0, 0, 0], ["Cl", "4b", 0.5, 0.5, 0.5]], "relaxed_in": "PBEsol", "starting_structure": "a measured one from the Crystallography Open Database"}, "notes_on_the_results": {"notes": ["Elastic constants in GPa (atoms relaxed under strains of about 1%): C₁₁ = 43.3, C₁₂ = 6.1, C₄₄ = 6.5.", "A polycrystal, by Hill's mean: bulk modulus 18.5 GPa, shear modulus 10.0 GPa, Young's modulus 25.5 GPa, Poisson's ratio 0.27."]}, "run_times": {"this_calculation": ["Our DFT code, PBEsol relaxation in a fixed cell for the elastic constants, 2 runs (2 atoms, 7×7×7 k-mesh, 1 step): 1 to 4 s each on 4 vCPUs (Intel Xeon)."]}}